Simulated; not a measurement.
{"formula": "Li2Fe(HPO4)(PO4)", "space_group": "P2_1", "property": "band gap", "method": {"name": "HSE06, without phonons or spin–orbit coupling", "program": "dft", "known_error": "In our tests on 44 magnetic insulators of 3d metals, HSE06 missed the measured gap, mostly an edge of absorption, by 0.7 eV on average, and was usually too wide."}, "notes": ["Excitations within a partly filled d shell can absorb light far below this gap.", "Coordinates of k are in the reciprocal axes of the conventional cell.", "The remaining notes are on the crystal's structure and ground state.", "r²SCAN+U can choose the wrong magnetic order, or give one to a crystal that really has none."], "values": {"band_gap_eV": 3.91, "gap_type": "indirect", "valence_top_at": "zone-boundary point k = (0, 0.5, 0)", "conduction_bottom_at": "zone-boundary point k = (0.5, 0.5, −0.5)", "least_direct_gap_eV": 3.95, "least_direct_gap_at": "zone-boundary point k = (0, 0.5, 0)", "sizes_of_the_largest_moments_within_atomic_spheres_μB": {"Fe": 4.09}}, "structure": {"cell": {"a": 4.824, "b": 8, "c": 7.506, "beta": 104.22}, "sites": [["Li", "2a", 0.1299, 0, 0.0914], ["Li", "2a", 0.3542, 0.2644, 0.4101], ["Fe", "2a", 0.2481, 0.6322, 0.2549], ["H", "2a", 0.2822, 0.6473, 0.7641], ["P", "2a", 0.1188, 0.98, 0.4821], ["P", "2a", 0.3833, 0.2893, 0.0113], ["O", "2a", 0.0005, 0.5738, 0.6981], ["O", "2a", 0.1048, 0.4557, 0.4046], ["O", "2a", 0.1391, 0.1766, 0.91], ["O", "2a", 0.2364, 0.8094, 0.4403], ["O", "2a", 0.2662, 0.4554, 0.0614], ["O", "2a", 0.3659, 0.0873, 0.5945], ["O", "2a", 0.39, 0.8113, 0.0971], ["O", "2a", 0.4885, 0.6966, 0.8012]], "relaxed_in": "r²SCAN+U (U = 2.5 eV on Fe)", "starting_structure": "a calculated one from the Materials Project"}, "ground_state": {"method": "r²SCAN+U", "program": "dft", "energy_above_hull_meV_per_atom": 0, "band_gap_eV": 2.77, "magnetic_order": "antiferromagnetic"}, "run_times": {"this_property": ["HSE06 single point with band energies (28 atoms, 36 k-points, bands at 9 k-points, spin-polarised): 62 s on 16 vCPUs (AMD EPYC)."]}}